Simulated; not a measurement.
{"formula": "Na3LaU2Te6", "space_group": "C2/m", "property": "Bader charges", "method": {"name": "r²SCAN+rVV10, with Bader's analysis of the density", "program": "our DFT code", "known_error": "In our tests on over 100 crystals, our DFT code's and VASP's mean charges of an element differed by 0.01 e in the median, and by about 0.3 e at most, in perchlorates, where our DFT code's match a calculation with all the electrons."}, "notes": ["A Bader charge is not an oxidation state: in a salt it's usually smaller, and in an alloy it also counts how the atoms share the space.", "Our own script averages the atoms' charges, and gives any maximum of the density on a bond between two like atoms of a non-metal or metalloid to those atoms.", "The values leave out spin–orbit coupling.", "The remaining notes are on the crystal's structure and ground state.", "A partly filled 5f shell has several states in r²SCAN, and a calculation can end in one that is up to 0.1 eV per atom above the lowest, with another gap and another ranking of the magnetic orders.", "The ground state's moments on uranium are the spins alone, without the orbital moments that spin–orbit coupling brings. The real moments on uranium, and their order, may be quite different, or they may vanish.", "The ground state's band edges weren't searched for again with spin–orbit coupling, so its gap with that may be too wide. The ground state's two gaps alone don't show whether spin–orbit coupling has inverted the bands.", "With moments on an open 5f shell, the gap in r²SCAN+rVV10 was typically one to two thirds of HSE06's in our tests, both without spin–orbit coupling, which may narrow them.", "With spin–orbit coupling a gap in r²SCAN+rVV10 is usually too narrow, unless the bands are inverted, so it needn't be nearer the real one than the gap without.", "r²SCAN+rVV10 can choose the wrong magnetic order, or give one to a crystal that really has none."], "structure": {"cell": {"a": 7.889, "b": 13.665, "c": 7.876, "beta": 109.52}, "sites": [["Na", "2a", 0, 0, 0], ["Na", "4g", 0, 0.3346, 0], ["La", "2d", 0, 0.5, 0.5], ["U", "4h", 0, 0.1669, 0.5], ["Te", "4i", 0.2438, 0, 0.7443], ["Te", "8j", 0.2497, 0.1687, 0.2557]], "relaxed_in": "r²SCAN+rVV10", "starting_structure": "a calculated one from the Alexandria database"}, "values": {"mean_charges_e": {"Na": 0.86, "La": 1.73, "U": 1.72, "Te": -1.29}, "mean_basin_volumes_Å3": {"Na": 10.2, "La": 23.6, "U": 24.6, "Te": 49.5}}, "ground_state": {"method": "r²SCAN+rVV10", "program": "our DFT code", "energy_above_hull_meV_per_atom": 0, "magnetic_order": "antiferromagnetic"}, "run_times": {"this_property": ["Our DFT code, r²SCAN+rVV10 single point with Bader charges, with its SCF unconverged (24 atoms, 64 k-points, spin-polarised): 29 min on 16 vCPUs (Intel Xeon).", "Our DFT code, r²SCAN+rVV10 single point with Bader charges (24 atoms, 64 k-points, spin-polarised): 31 min on 32 vCPUs (Intel Xeon).", "Together these used 24 vCPU-hours."]}}